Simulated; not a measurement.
{"fragment": "C2H4", "formula": "C2H4", "face": "CoSi(100)", "about": "Part of a network of reactions for the thermal atomic layer deposition of CoSi on itself. The slab was cut from the crystal at rev-vdW-DF2's lattice (a = 4.419 Å), and is 7.5 Å thick, with its lowest 50% of atoms held and Co and Si outermost. In rev-vdW-DF2 it had the lowest surface energy, by only 1 to 3%, of 29 endings of 6 low-index faces that aren't polar, each in its smallest cell, at chemical potentials midway between those of the film's equilibria with its two neighbouring solids. In rev-vdW-DF2's tests of this slab with Cl, CO and an adatom, a finer k-mesh than the energies' moved an energy of adsorption by up to 0.008 eV (0.5%), a wider cell (where the site was the same) by 0.005 eV (0.3%), and more held layers by 0.01 eV (0.7%), where the percentages are of those energies' mean size. The clean slab has no moment in rev-vdW-DF2, but r²SCAN+rVV10 has a magnetic state that is 20 meV an atom lower, which isn't used.", "method": "Plane-wave PAW DFT. rev-vdW-DF2 made the structures and vibrations, from starts that learned potentials proposed, and r²SCAN+rVV10, optB88-vdW and RPBE are single points on those structures. optB88-vdW is close kin to rev-vdW-DF2, so their agreement shows little, and RPBE has no dispersion, so it binds large fragments too weakly. A star marks what is adsorbed. Each fragment is alone in its cell on a clean face, where a film that grows is crowded and rough. Energies are electronic, with no zero-point energy unless they say so. The slab is Co48Si48, with its lowest 48 atoms held, in a cell of 1.17 nm² by 22.5 Å, with a dipole correction. Its k-mesh is 2×2 shifted for structures and 3×3 for energies, which are extrapolated from a Gaussian smearing of 0.2 eV. Each energy had a search for lower electronic states. rev-vdW-DF2's also tested for a magnet, and the other methods have spin only where it found one. Free molecules and solids were relaxed in rev-vdW-DF2 too, in cells and meshes of their own, and each method has one cutoff for them and the slab. Atoms count as bonded within 1.22 times the sum of their covalent radii plus 0.1 Å, and hollows of different stacking aren't told apart. Wavenumbers are with the slab held still, so by the reduced mass the stretch of a bond to one of its atoms is too low, by up to about half where that atom is much the lighter.", "search": "The learned potential PET-MAD relaxed 40 starts, which were made by docking it at random sites. It then tried 16 changes to the lowest. Another learned potential relaxed 96 more starts. DFT relaxed 4 of the proposed structures.", "known_errors": ["Against 9 binding energies of H, O and small molecules on Ru, Rh and Ir, derived from measurements, the mean absolute error was 0.33 eV (29% of the mean size) in rev-vdW-DF2, 0.49 (43%) in r²SCAN+rVV10, 0.33 (29%) in optB88-vdW and 0.29 (25%) in RPBE. In rev-vdW-DF2, all of them were too strong. RPBE's error is mostly that of NH₃ and two alkanes, which it binds too weakly or not at all. In rev-vdW-DF2, 7 differences between them of over 0.2 eV (0.61 on average) were 25% off, and 100% had the right sign. So rev-vdW-DF2 missed our pass mark (0.2 eV and 25%, with differences under 50% off and 85% right in sign). Trends between faces are barely tested. No measured case had a halogen, a precursor or a large ligand, or was on Mo or a compound.", "A random 75 early fragments were searched again, about three times as hard and from another seed. In rev-vdW-DF2 that found a state over 0.1 eV lower (3% of a mean formation energy) in 6 of them, by at most 0.8 eV. The larger ones among them had had about 50 to 65 starts on PET-MAD, where later ones have 112."], "adsorption_energy_eV": {"reaction": "C2H4(g) → C2H4*", "rev-vdW-DF2": -1.32, "r²SCAN+rVV10": -1.47, "optB88-vdW": -1.27, "RPBE": -0.69, "range": "0.78 eV, 66% of their mean size (0.20 eV without RPBE)", "signs": "agree"}, "formation_energy_eV": {"reaction": "2 CH4(g) → C2H4* + 2 H2(g)", "rev-vdW-DF2": 1.03, "r²SCAN+rVV10": 1.15, "optB88-vdW": 1.05, "RPBE": 1.73, "range": "0.70 eV, 56% of their mean size (0.12 eV without RPBE)", "signs": "agree"}, "desorption": {"about": "Whole, by detailed balance with an ideal gas, assuming that every collision sticks with no barrier, on 15 sites a nm². It may react sooner. The adsorbate's atoms vibrate harmonically on a rigid slab, with imaginary modes and those under 50 cm⁻¹ raised to that, which understates the entropy of what is loosely bound.", "°C": [200, 300, 400], "rev-vdW-DF2_zero_point_change_on_adsorbing_eV": 0.06, "free_energy_of_adsorption_at_10_Pa_eV": {"rev-vdW-DF2": [-0.12, 0.12, 0.36], "r²SCAN+rVV10": [-0.26, -0.03, 0.21], "optB88-vdW": [-0.07, 0.17, 0.41], "RPBE": [0.51, 0.75, 0.99]}, "log10_rate_constant_per_s": {"rev-vdW-DF2": [2.9, 5.2, 6.8], "r²SCAN+rVV10": [1.4, 3.9, 5.7], "optB88-vdW": [3.5, 5.7, 7.2], "RPBE": [9.6, 10.8, 11.5], "range": [8.2, 6.9, 5.8], "range_without_RPBE": [2.1, 1.8, 1.5]}}, "in_rev-vdW-DF2": {"bonded": "C to 1 Co (×2)", "bonds_to_the_slab_Å": {"C1–Co(s)": [2.1], "C4–Co(s)": [2.05]}, "own_bonds_Å": {"C1–H2": 1.09, "C1–H3": 1.09, "C1–C4": 1.42, "C4–H5": 1.09, "C4–H6": 1.09}, "bader_charge_e": -0.19, "bader_charges_e": {"C1": -0.18, "H2": 0.04, "H3": 0.03, "C4": -0.14, "H5": 0.02, "H6": 0.04}, "work_function_eV": {"clean": 4.79, "with_it": 4.5}, "d_band_centre_of_the_bonded_atoms_when_clean_eV": -1.05, "largest_move_of_a_slab_atom_Å": 0.2, "wavenumbers_cm-1": "80 83 117 310 449 689 830 873 927 962 1172 1197 1403 1458 2998 3004 3075 3098", "poses_and_their_eV_above_it_on_the_structures_mesh": [["C to 1 Co (×2)", 0.0], ["C to 1 Co (×2)", 0.02], ["C to 1 Co; C to 1 Si", 0.47]], "structure_Å": "C1 0.00 0.00 2.07; H2 1.07 0.10 2.27; H3 -0.44 -0.95 2.39; C4 -0.81 1.16 2.08; H5 -1.84 1.07 2.43; H6 -0.36 2.14 2.27; Co(s) -0.44 0.68 0.13"}, "run_times": ["a search for a fragment's poses with the learned potential PET-MAD (102 atoms): 269 s on 16 vCPUs (AMD EPYC).", "relaxations with a learned potential, and not DFT (102 atoms): 14 s on one shared H100.", "rev-vdW-DF2 relaxation of a slab, 5 runs (96 to 102 atoms): 26 to 245 s each on 16 vCPUs (AMD EPYC).", "rev-vdW-DF2 single point on a slab, with a search for lower electronic states, 3 runs (96 to 102 atoms): 20 to 614 s each on 16 vCPUs (AMD EPYC).", "r²SCAN+rVV10 single point on a slab, with a search for lower electronic states, 2 runs (96 to 102 atoms): 140 to 234 s each on 16 vCPUs (AMD EPYC).", "optB88-vdW single point on a slab, with a search for lower electronic states, 2 runs (96 to 102 atoms): 38 to 84 s each on 16 vCPUs (AMD EPYC).", "RPBE single point on a slab, with a search for lower electronic states, 2 runs (96 to 102 atoms): 33 to 86 s each on 16 vCPUs (AMD EPYC).", "rev-vdW-DF2 force constants of an adsorbate by finite differences in the DFT code (102 atoms): 887 s on 16 vCPUs (AMD EPYC)."]}